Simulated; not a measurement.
{"formula": "SrY4S5", "space_group": "C2/m", "property": "Bader charges", "method": {"name": "r²SCAN, with Bader's analysis of the density", "program": "our DFT code", "known_error": "In our tests on over 100 crystals, our DFT code's and VASP's mean charges of an element differed by 0.01 e in the median, and by about 0.3 e at most, in perchlorates, where our DFT code's match a calculation with all the electrons."}, "notes": ["Sites are numbered by element in the order of the structure's list, and are given only where an element's atoms differ by 0.05 e or more.", "A Bader charge is not an oxidation state: in a salt it's usually smaller, and in an alloy it also counts how the atoms share the space.", "Our own script averages the atoms' charges, and gives any maximum of the density on a bond between two like atoms of a non-metal or metalloid to those atoms.", "Electrons between the atoms, as in an electride, count as an atom's unless the density has a maximum there."], "structure": {"cell": {"a": 13.189, "b": 3.955, "c": 9.745, "beta": 119.55}, "sites": [["Sr", "2a", 0, 0, 0], ["Y", "4i", 0.1973, 0, 0.7863], ["Y", "4i", 0.4042, 0, 0.597], ["S", "2c", 0, 0, 0.5], ["S", "4i", 0.2014, 0, 0.3095], ["S", "4i", 0.3902, 0, 0.1028]], "relaxed_in": "r²SCAN", "starting_structure": "a calculated one from the Alexandria database"}, "values": {"mean_charges_e": {"Sr": 1.41, "Y": 1.75, "S": -1.68}, "charges_of_unlike_sites_e": {"S1": -1.82, "S2": -1.68, "S3": -1.61}, "mean_basin_volumes_Å3": {"Sr": 17.4, "Y": 15.6, "S": 28.3}}, "ground_state": {"method": "r²SCAN", "program": "our DFT code", "energy_above_hull_meV_per_atom": 24, "magnetic_order": "none"}, "run_times": {"this_property": ["Our DFT code, r²SCAN single point with Bader charges (10 atoms, 432 k-points): 10 s on 16 vCPUs (AMD EPYC)."]}}